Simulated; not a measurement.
{"formula": "Fe2RhGa", "space_group": "F-43m", "property": "optical response and colour of a metal", "method": {"name": "r²SCAN", "program": "dft", "known_error": "In our tests on 21 metals, its reflectance near 633 nm missed the measured one by 4 percentage points in the median, but by 19 to 28 in copper, TiN and AuAl₂, and in an earlier test by 38 in VN."}, "notes": ["The spectrum is that of independent particles, without local fields or spin–orbit coupling. The free electrons' damping isn't calculated, but taken as 0.1 eV. The transitions between bands are smeared by 0.1 eV, and their lifetimes, which would smooth peaks and dips, are left out.", "A reflectance is a flat surface's at normal incidence, and the colour is that of its mirror reflection in daylight. They and ε are means over polarisations. The film is free-standing and has that mean ε, and the sunlight is AM1.5G. The sphere is far smaller than the wavelength, and a value for a range is a mean over photon energy. The dip is the lowest clear local minimum from 390 to 750 nm, and its place is only rough.", "These are the figures of the magnetic order that is given, and can change much with that order. The plasma energy and colour can be far off if the moments are false.", "The lowest plasmon is taken as the first energy at which ε₁ rises through zero with an ε₂ under 2, or under 5 if that zero is sharp. The strongest peak of energy loss can lie far higher.", "The remaining notes are on the crystal's structure and ground state.", "r²SCAN puts the magnetic metals Cr, Fe and Co too low in energy beside many of their compounds, so one that has been made can seem unstable, most of all where that element is among its competing phases.", "r²SCAN can give a metal moments that are too large, or that the real one lacks, and can choose the wrong order."], "structure": {"cell": {"a": 5.888}, "sites": [["Fe", "4a", 0, 0, 0], ["Fe", "4c", 0.25, 0.25, 0.25], ["Rh", "4b", 0.5, 0.5, 0.5], ["Ga", "4d", 0.75, 0.75, 0.75]], "relaxed_in": "r²SCAN", "starting_structure": "a calculated one from the Open Quantum Materials Database"}, "values": {"unscreened_plasma_energy_of_free_electrons_eV": 5.37, "lowest_plasmon_eV": 6.89, "interband_onset_eV": null, "reflectance_percent": {"450 nm": 47, "550 nm": 55, "633 nm": 63, "650 nm": 63}, "permittivity_at_633_nm": {"ε1": -7.2, "ε2": 25}, "dip_in_reflectance": {"wavelength_nm": 460, "reflectance_percent": 44}, "interband_ε2": {"0.5 eV": 50, "0.75 eV": 24, "1 eV": 11, "1.25 eV": 11, "1.5 eV": 31, "2 eV": 22, "3 eV": 19, "5 eV": 7.9}, "plasmonic_quality_−ε1/ε2_at_633_nm": 0.29, "colour_CIELAB": {"L*": 80, "a*": 2, "b*": 8, "C*": 8}, "sunlight_absorbed_by_an_opaque_piece_percent": 41, "daylight_through_a_10_nm_film_percent": 23, "absorption_of_a_small_sphere_in_water_um2_per_um3": {"400 to 700 nm": 14, "700 to 1350 nm": 5.4}, "mean_interband_ε2_from_800_to_2500_nm": 21}, "ground_state": {"method": "r²SCAN", "program": "dft", "energy_above_hull_meV_per_atom": 73, "magnetic_order": "ferromagnetic"}, "notes_on_the_results": {"notes": ["The mean ε₁ first rises through zero at 1.16 eV, but with an ε₂ of 11 that is too damped to count as a plasmon. The lowest zero that is sharp, or has little loss, is the plasmon at 6.89 eV.", "Up to 8 eV, the mean ε₂ of the transitions between bands has local peaks of 35 at 1.6 eV, 22 at 2.9 eV and 6.5 at 7.5 eV. It is already over 1 at 0.3 eV, the lowest energy that is looked at, so no onset is given. A clear window, in which it stays under 1 just above the plasmon, is looked for only where the plasmon lies under 5 eV.", "Between 0.5 and 5 eV, a small sphere of it in water absorbs with its most prominent peak at 2.56 eV, where its cross-section for each volume is 21 μm² per μm³ and ε is −1.0 + 13i. By 5 eV that cross-section has risen further, to 62. The sphere's plasmon needs ε₁ near −3.5 and a small ε₂."]}, "run_times": {"this_property": ["r²SCAN single point with independent-particle optics (4 atoms, 16×16×16 k-mesh, 68 bands, k·p interpolation between the k-points, spin-polarised): 96 s on 4 vCPUs (AMD EPYC)."]}}